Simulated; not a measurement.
{"formula": "Sr2B2O5", "space_group": "P-1", "property": "large polarons", "method": {"name": "r²SCAN, by Fröhlich's model and Feynman's solution of it, from the band masses, the Born charges and the vibrations at Γ", "program": "dft", "known_error": "In our tests on six simple semiconductors and halides, the electrons' coupling lay within 20% of the value that follows from measurements in five (listed by Devreese, arXiv:cond-mat/0004497) and was half of it in CuCl (whose measured phonon we took from memory), and holes, edges of d or f bands and compounds of Pb, Bi or Po weren't tested."}, "notes": ["Masses are in electron masses, at the polar phonons' energy from each band edge, and α is the Fröhlich coupling. The model leaves out short-range forces, which can trap a carrier whatever its α.", "Here k is in the reciprocal vectors of the cell that is given.", "The remaining notes are on the crystal's structure and ground state.", "The gap in r²SCAN is typically 20 to 30% too narrow, by our tests."], "caution": "The crystal's structure or ground state is in some doubt; see the notes after the results.", "values": {"electron_frohlich_coupling": 2.81, "electron_polaron_binding_meV": 164, "electron_polaron_mass_m_e": 1.0, "hole_frohlich_coupling": 9.47, "hole_polaron_binding_meV": null, "hole_polaron_mass_m_e": null, "mean_longitudinal_polar_phonon_meV": 56}, "structure": {"cell": {"a": 3.87, "b": 6.471, "c": 10.507, "alpha": 106.22, "beta": 90.53, "gamma": 91.65}, "sites": [["Sr", "2i", 0.2194, 0.3324, 0.0831], ["Sr", "2i", 0.2524, 0.7647, 0.6111], ["B", "2i", 0.3284, 0.3449, 0.6708], ["B", "2i", 0.3288, 0.8753, 0.1959], ["O", "2i", 0.2185, 0.0802, 0.2209], ["O", "2i", 0.2487, 0.3305, 0.5423], ["O", "2i", 0.2721, 0.5257, 0.7701], ["O", "2i", 0.2893, 0.7223, 0.078], ["O", "2i", 0.4919, 0.1642, 0.6939]], "relaxed_in": "r²SCAN", "starting_structure": "a guess, made by putting other elements into another crystal's structure, and relaxing or resizing it with learned potentials"}, "ground_state": {"method": "r²SCAN", "program": "dft", "energy_above_hull_meV_per_atom": 12, "magnetic_order": "none"}, "notes_on_the_results": {"notes": ["ε∞ is 2.69 and ε₀ is 6.97, and 1/ε∞ − 1/ε₀, as a mean over directions, is 0.229. The longitudinal polar modes that screen most lie between 34 and 176 meV. One mean stands for them only roughly.", "Electrons, at Γ: the conductivity mass is 0.57, and α uses ⟨√m⟩² = 0.56. Summed over the polar modes, α is 2.81, and with a mean phonon of 56 meV the length √(ħ/2mω) is 11.0 Å. The polaron is bound by 164 meV, and its mass is 1.0.", "Holes, at the zone-boundary point k = (0, 0.5, −0.5): the conductivity mass is 7.1, and α uses ⟨√m⟩² = 6.3. Summed over the polar modes, α is 9.47, and with a mean phonon of 55 meV the length √(ħ/2mω) is 3.3 Å. The polaron is bound by 686 meV, and its mass is 680. With the band's anisotropy, the coupling adds to the polaron's mass, to first order, as α = 10.50 would in a round band. By direction and band, the masses run from about 2.8 to 13 or more, so one mass stands for them only roughly. The polaron's binding and mass count as no value, since so strongly coupled a carrier may well trap itself and hop, which a large polaron's model doesn't describe.", "Each band within 0.12 eV of an edge is calculated out to 0.4 Å⁻¹ from it, and interpolated smoothly between the calculated directions. The conductivity mass is from the carriers' mean squared speed in those bands, by Boltzmann's weights. Their kT is set to two fifths of the phonons' energy, so that a parabolic band's current would be carried at that energy.", "For the coupling and the range of masses, a band is taken as a parabola in each direction, which understates α and the polaron's mass where it flattens further out. Where it doesn't reach the phonons' energy, the parabola is fitted where it comes nearest to that, and is rough. In the coupling, a split-off band counts by its Boltzmann factor at 300 K, or is left out if it's over 0.04 eV away and flat in some direction. A polaron's mass is the conductivity mass times the factor that Feynman's whole solution gives for the ellipsoid that best fits its band.", "The remaining notes are on the crystal's structure and ground state.", "Another structure of this formula, a measured one (COD 1510800) in space group P2_1/c, lies 8 meV per atom below the crystal."]}, "run_times": {"this_property": ["r²SCAN DFPT Γ-point phonons, permittivity and Born charges with their ground state (18 atoms, 36 k-points, further k-points of its own for the field's response): 42 s on 16 vCPUs (Intel Xeon).", "r²SCAN single point with band energies, 2 runs (18 atoms, 36 k-points, bands at 189 k-points): 17 to 20 s each on 16 vCPUs (Intel Xeon).", "Together these used 21 vCPU-minutes."]}}